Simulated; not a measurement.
{"formula": "CrRuIr4", "space_group": "C2/m", "property": "magnetocrystalline anisotropy and orbital moments", "method": {"name": "r²SCAN with spin–orbit coupling, in the projected form, by second variation, summed by tetrahedra", "program": "dft", "known_error": "On 20 ferromagnetic metals in our tests, given their measured structures and orders, it had the measured easy direction for 16 and the anisotropy constant within a factor of two for 10, but another order can reverse its sign. r²SCAN has no unique form for spins that can tilt. On 60 random magnets with small cells, in the DFT code but with smearing, older PAW data and coarser k-meshes, the spin–orbit part in its multicollinear form, which we trust less, differed from the projected form's by a median of 21%, and had the other sign for 6. In the projected form, second variation came within 10% of self-consistent runs for 56 of the 58 of those that had both."}, "notes": ["With so heavy an element, second variation can be a third off a self-consistent result.", "The anisotropy is for 0 K, and includes the dipolar energy. We haven't tested the orbital moments against measurements.", "An element's sites are numbered as they come in the structure.", "The remaining notes are on the crystal's structure and ground state.", "r²SCAN puts the magnetic metals Cr, Fe and Co too low in energy beside many of their compounds, so one that has been made can seem unstable, most of all where that element is among its competing phases.", "r²SCAN can give a metal moments that are too large, or that the real one lacks, and can choose the wrong order."], "caution": "The crystal's structure or ground state is in some doubt; see the notes after the results.", "structure": {"cell": {"a": 4.672, "b": 8.099, "c": 4.669, "beta": 109.7}, "sites": [["Cr", "2a", 0, 0, 0], ["Ru", "2d", 0, 0.5, 0.5], ["Ir", "4g", 0, 0.3354, 0], ["Ir", "4h", 0, 0.1653, 0.5]], "relaxed_in": "r²SCAN", "starting_structure": "a calculated one from the Alexandria database"}, "values": {"anisotropy_constant_MJ_per_m3": 4.96, "anisotropy_energy_meV_per_magnetic_atom": 2.6, "easy_axis": "[0.93 0.06 1]", "hard_axis": "[−0.89 −0.87 1]", "direction_is_clear_of_the_k_point_error": true, "orbital_moments_μB": {"spins along [0.93 0.06 1]": {"Cr": 0.104, "Ru": 0.018, "Ir1": 0.028}, "spins along [1 −0.79 −0.65]": {"Cr": 0.054, "Ru": 0.024, "Ir1": 0.029}}}, "ground_state": {"method": "r²SCAN", "program": "dft", "energy_above_hull_meV_per_atom": 79, "magnetic_order": "antiferromagnetic"}, "notes_on_the_results": {"notes": ["In the calculated order, spins are opposed in 3/4 of the Cr–Cr pairs at 4.67 Å and in none at 5.38 Å. The real crystal's pattern can be another.", "Spin–orbit coupling is added to the collinear state by second variation. In r²SCAN the spin moments within atomic spheres are Cr ±2.39, Ru ±0.29, Ir1 ±0.03 μB.", "The easiest direction is [0.93 0.06 1]. Spins along [1 −0.79 −0.65] cost 2.58 meV per magnetic atom more, and along [−0.89 −0.87 1], the hardest, 3.60. The barrier between the first two is K = 4.96 MJ/m³, to within about 0.11 from the k-points and how they are summed. The order has less symmetry than the crystal, and this is for the domain whose spins are reversed by the shortest step along [1 −1 0] and kept by that along [110].", "In meV per magnetic atom, the energy along [1 −0.79 −0.65] less that along [0.93 0.06 1] is made of +2.47 from spin–orbit coupling in second variation with smearing, +0.11 from removing the smearing and +0.00 from the dipolar fields between the atoms (without a sample's shape). Half the change in each element's spin–orbit energy is Cr +0.05, Ru −0.28, Ir +2.53. That splits what two elements cause together equally between them, and would add up to the first part if second order were exact.", "Orbital moments are means over a site's atoms, projected on orthogonalised (Löwdin) atomic orbitals, in second variation, and positive where parallel to the atom's spin.", "The dipolar part is summed over the spin density of the run without spin–orbit coupling. It leaves out each atom's field on itself, taking an atom to be all the points that lie nearest to it.", "In its projected form, r²SCAN sees the spin density only along the direction that is being tested, so a tilt of the spins away from that direction has no exchange field.", "The finest k-mesh has 6,480 points. The directions' energies are summed on it by tetrahedra, which have no smearing but converge more slowly with the k-mesh. The density, the spin and orbital moments and the elements' shares have a Gaussian smearing of 0.1 eV. The PAW data and the cutoff, of 627 eV, are the defaults of the DFT code.", "The remaining notes are on the crystal's structure and ground state.", "In its magnetic order, a distortion shifts atoms by up to 0.01 Å, which is averaged out in the structure that is given."]}, "run_times": {"this_property": ["r²SCAN single point (12 atoms, 240 k-points, spin-polarised): 13 s on 16 vCPUs (Intel Xeon).", "NumPy and SciPy, dipolar sum over the spin density: 2 s on 16 vCPUs (Intel Xeon).", "r²SCAN single point with force-theorem magnetic anisotropy, continued from the converged state, 2 runs (12 atoms, 240 k-points, spin-polarised): 4.3 min (1,920-point k-mesh for the non-self-consistent bands) and 13 min (6,480-point k-mesh for the non-self-consistent bands) on 16 vCPUs (Intel Xeon).", "Together these used 4.8 vCPU-hours."]}}